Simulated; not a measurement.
{"formula": "UN", "space_group": "Fm-3m", "property": "relaxed structure and ground state", "method": {"name": "revPBE+D3", "program": "dft", "in_general": "The crystal is relaxed with density functional theory in a plane-wave PAW code, using revPBE+D3, with spin. That is revPBE, a GGA functional, with the D3(BJ) correction for dispersion forces. DFT starts from a learned potential's guess (PET-MAD or PET-OMat) where that lies near the starting structure, and from the starting structure too where the guess goes far. A few collinear magnetic orders are tried wherever a moment survives, and the relaxation keeps the starting symmetry unless such an order lowers it. All this is at 0 K, for perfectly ordered crystals, without zero-point energy, spin–orbit coupling or a Hubbard U.", "caveats": ["The moments on uranium are the spins alone, without the orbital moment, which opposes the spin and is usually as large or larger. The real moments on uranium, and their order, may be quite different, and in many such metals they vanish.", "Spin–orbit coupling, which is left out, splits the 5f bands of uranium, and DFT can miss strong correlation in them, so the real states at the Fermi level may be quite different."]}, "notes": ["The moments on uranium are the spins alone, without the orbital moment, which opposes the spin and is usually as large or larger. The real moments on uranium, and their order, may be quite different, and in many such metals they vanish.", "Uranium has no stable isotope, so this crystal is radioactive."], "caution": "Some of these results are doubtful; see the notes after them.", "structure": {"cell": {"a": 4.814}, "sites": [["U", "4a", 0, 0, 0], ["N", "4b", 0.5, 0.5, 0.5]], "relaxed_in": "revPBE+D3", "starting_structure": "a measured one from the Crystallography Open Database", "before_relaxation": {"space_group": "Fm-3m", "cell": {"a": 4.89}, "sites": [["U", "4a", 0, 0, 0], ["N", "4b", 0.5, 0.5, 0.5]]}}, "values": {"volume_Å3_per_atom": 13.95, "density_g_per_cm3": 15.0, "formation_energy_eV_per_atom": -1.258, "band_gap_eV": 0.0, "magnetic_order": "ferromagnetic", "net_spin_moment_μB_per_formula_unit": 1.21, "largest_atomic_spin_moment_μB": 0.98}, "measured": ["Measured at an unlisted temperature: a = 4.890 Å (Monatshefte für Chemie 110, 1109, 1979; COD 1537957). The relaxed volume is 4.6% smaller."], "notes_on_the_results": {"notes": ["Relaxed UN: space group Fm-3m, 2 atoms in the primitive cell, 13.95 Å³ per atom, 15.00 g/cm³", "Neighbours: U has 6 N at 2.41 Å and 12 U at 3.40 Å [UN₆ octahedron]. N has 6 U at 2.41 Å.", "Formation energy: −1.258 eV per atom, from α-U (space group Cmcm) and N₂ molecules.", "Magnetism: ferromagnetic, with a net moment of 1.21 μB per formula unit (μ₀M = 0.504 T). The pairs that N bridges at over 140° are U–N–U at 4.81 Å (180°). The moments within atomic spheres, whose radii are about 0.4 of each atom's shortest bond and so grow with it, are U 0.98, N −0.06 μB.", "This is the lowest state found from 15 collinear starts. On the structure relaxed from parallel spins, rougher runs with fewer k-points give the states these energies in meV per U, by the share of U–U pairs that are opposed: parallel, 0; 1/3 at 3.40 Å and 1/3 at 4.81 Å, +19.3; 1/4 at 3.40 Å and half at 4.81 Å, +21; 2/3 at 3.40 Å and none at 4.81 Å, +41; half at 3.40 Å and all at 4.81 Å, +42. With each relaxed and with the full k-points, the best other state of short period lies 41 meV per U higher. An order that turns over less often, as with two layers up and two down, or unevenly, as with one spin in four, lies closer to parallel spins, at +18.2 meV per U with the full k-points, but isn't counted as the best other state. At least one more order whose period is longer than the shortest in its direction lies closer too, and isn't counted either. The list leaves out further states, from +68 up.", "The fillings of the 5f orbitals in these states weren't compared, so some of the difference between them may not be a coupling of the spins. A test from parallel spins can end in the filling that they have here, and so can't rule that out.", "Band gap (revPBE+D3): none, so it is a metal. The density of states at the Fermi level, averaged over about 0.1 eV, is 1.87 per eV per atom. Its spin polarisation is 65%, in favour of the majority spin. Spin–orbit coupling, which is left out, splits the 5f bands of uranium, and DFT can miss strong correlation in them, so the real states at the Fermi level may be quite different."]}, "run_times": {"this_calculation": ["revPBE+D3 single point, 18 runs: from 1 s (2 atoms, 7×7×7 k-mesh, spin-polarised) to 8 s (8 atoms, 432 k-points, spin-polarised, light settings) on 4 vCPUs (AMD EPYC), summing to 59 s.", "revPBE+D3 single point, 2 runs (8 atoms, 2,000 k-points, spin-polarised): 17 to 26 s each on 16 vCPUs (AMD EPYC).", "revPBE+D3 relaxation, 4 runs (spin-polarised): from 7 s (2 atoms, 15×15×15 k-mesh, 4 steps) to 28 s (8 atoms, 324 k-points, 6 steps) on 4 vCPUs (AMD EPYC), summing to 71 s.", "revPBE+D3 relaxation, 2 runs (spin-polarised): 26 s (8 atoms, 432 k-points, 6 steps) and 43 s (4 atoms, 3,872 k-points, 4 steps) on 16 vCPUs.", "revPBE+D3 single point with band energies (2 atoms, 20×20×20 k-mesh, bands at 232 k-points, spin-polarised): 6 s on 4 vCPUs (AMD EPYC).", "s-dftd3, D3 dispersion energies at several volumes (2 atoms): 1 s on 4 vCPUs (AMD EPYC).", "Together these used 39 vCPU-minutes."]}}